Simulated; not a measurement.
{"formula": "K2LiNiCl6", "space_group": "R-3m", "property": "relaxed structure and formation energy", "method": {"name": "r²SCAN+U (U = 2.4 eV on Ni)", "program": "dft", "known_error": "On oxides and halides with a U in our tests, it missed measured formation enthalpies by 0.03 eV per atom and volumes by 1% on average. Its competing phases and elements may have used any of our builds. Put on one zero, their energies agreed within 0.13 meV per atom in nine of ten, but about one magnetic run in fifty ended in another state."}, "notes": ["A learned potential took the relaxation's first steps, and DFT finished it. No distortion of lower symmetry was looked for, except any that an order of spins or orbitals brings, so the crystal may be unstable against one.", "The hull is built from a list of measured and predicted phases of these elements, in the same method. Most of those were relaxed by a learned potential and then loosely by DFT, which in a few left the potential's cell as it was.", "The energies of the metals with a U, and of O₂, F₂ and Cl₂, each have a shift that is fitted to measured formation enthalpies.", "The states at the Fermi level are averaged over about 0.1 eV.", "A label such as K1 counts that element's sites, in the structure's order.", "The formation energy is relative to bcc K, bcc Li, Ni's fitted energy and Cl₂'s fitted energy.", "Our list of phases has no other structure of this formula, so none was compared.", "r²SCAN+U can choose the wrong magnetic order, or give one to a crystal that really has none."], "caution": "Some of these results are doubtful; see the notes after them.", "structure": {"cell": {"a": 6.775, "c": 35.314}, "sites": [["K", "6c", 0, 0, 0.1239], ["K", "6c", 0, 0, 0.2982], ["Li", "6c", 0, 0, 0.4152], ["Ni", "3a", 0, 0, 0], ["Ni", "3b", 0, 0, 0.5], ["Cl", "18h", 0.1609, 0.8391, 0.4617], ["Cl", "18h", 0.1624, 0.8376, 0.0395]], "relaxed_in": "r²SCAN+U (U = 2.4 eV on Ni)", "before_relaxation": {"source": "a calculated one from the Alexandria database", "space_group": "R-3m", "cell": {"a": 6.882, "c": 35.327}, "sites": [["K", "6c", 0, 0, 0.1224], ["K", "6c", 0, 0, 0.2996], ["Li", "6c", 0, 0, 0.4152], ["Ni", "3a", 0, 0, 0], ["Ni", "3b", 0, 0, 0.5], ["Cl", "18h", 0.1573, 0.8427, 0.4621], ["Cl", "18h", 0.1591, 0.8409, 0.0388]]}}, "values": {"formation_energy_eV_per_atom": -1.571, "energy_above_hull_meV_per_atom": 65, "band_gap_eV": 0.0, "states_at_fermi_level_per_eV_per_atom": 0.26, "unenhanced_sommerfeld_coefficient_mJ_per_K2_per_mol_of_atoms": 0.6, "density_g_per_cm3": 2.53, "volume_Å3_per_atom": 23.4, "magnetic_order": "ferromagnetic", "kind_of_order_is_decided_in_this_method": false, "net_moment_μB_per_formula_unit": 1.0, "dimensions_of_bonding": 3, "is_polar": false, "nearest_neighbours_Å": {"Ni–Cl": 2.32, "Li–Cl": 2.5, "K–Cl": 3.31}, "neighbours": {"K1": "12 Cl (6 at 3.39, 3 at 3.51 and 3 at 3.54 Å) [KCl₁₂ anticuboctahedron]", "K2": "12 Cl (3 at 3.31, 6 at 3.39 and 3 at 3.87 Å) [KCl₁₂ cuboctahedron]", "Li": "6 Cl at 2.50 Å [LiCl₆ octahedron, angles 82 to 95°]", "Ni1": "6 Cl at 2.36 Å [NiCl₆ octahedron]", "Ni2": "6 Cl at 2.32 Å [NiCl₆ octahedron]", "Cl1 and Cl2": "1 Ni at 2.32 to 2.36 Å, 1 Li at 2.50 Å and 4 K at 3.31 to 3.87 Å"}, "shortest_distances_of_other_pairs_Å": {"Li–Ni": 3.0}, "lowest_mixture_of_other_formulas": [{"formula": "KNiCl3", "space_group": "P6_3cm", "share_of_atoms": 0.5, "formation_energy_eV_per_atom": -1.529, "structure_is_from": "the Materials Project"}, {"formula": "KCl3", "space_group": "Pnma", "share_of_atoms": 0.2, "formation_energy_eV_per_atom": -1.182, "structure_is_from": "our own calculations"}, {"formula": "LiCl", "space_group": "Fm-3m", "share_of_atoms": 0.2, "formation_energy_eV_per_atom": -2.059, "structure_is_from": "the Materials Project"}, {"formula": "KCl", "space_group": "Fm-3m", "share_of_atoms": 0.1, "formation_energy_eV_per_atom": -2.226, "structure_is_from": "the Materials Project"}], "energy_above_that_mixture_meV_per_atom": 65}, "notes_on_the_results": {"notes": ["Through its 6 Cl, Li shares a face with 1 Ni, and corners with 3 Ni. Through its 6 Cl, Ni1 shares corners with 6 Li. Through its 6 Cl, Ni2 shares faces with 2 Li. That count leaves out K.", "The magnetic order is undecided, since the lowest states are too close to rank with confidence.", "Occupations of the d shells' natural orbitals, out of 1 for each spin, with U = 2.4 eV on Ni: Ni1, majority 1.00 × 3, 0.95 × 2 and minority 1.00 × 3, 0.21 × 2; Ni2, majority 1.00 × 3, 0.89 × 2 and minority 1.00 × 3, 0.28 × 2.", "The electrons with a U may settle in several states, and this is the lowest that a search found in this cell.", "It has no gap, as the valence and conduction bands overlap, by at least 0.27 eV.", "The crystal comes out as a metal with its U, which suits insulators: a U favours moments, and an order of charges or orbitals that would open a gap can be missed."]}, "run_times": {"relaxation_and_ground_state": ["The learned potential PET-OMat, first guess at the structure, which DFT may not use (20 atoms): 11 s on 4 vCPUs (AMD EPYC).", "r²SCAN+U single point, 17 runs (20 atoms): from 14 s (49 k-points, light settings) to 48 s (25 k-points, spin-polarised) on 4 vCPUs (Intel Xeon), summing to 9.8 min.", "r²SCAN+U single point, 14 runs (spin-polarised): from 9 s (20 atoms, 64 k-points, light settings) to 2.5 min (80 atoms, 32 k-points, light settings) on 16 vCPUs (Intel Xeon), summing to 15 min.", "r²SCAN+U search for the lowest filling of the orbitals, 2 runs (20 atoms, 16 k-points, spin-polarised, light settings): 37 s to 7.3 min each on 4 vCPUs (Intel Xeon).", "r²SCAN+U relaxation (20 atoms, 108 k-points, spin-polarised, 7 steps): 33 s on 16 vCPUs (Intel Xeon).", "r²SCAN+U single point with band energies, 4 runs (20 atoms, 242 k-points, spin-polarised): from 26 s (bands at 25 k-points) to 52 s (bands at 68 k-points) on 16 vCPUs (Intel Xeon), summing to 2.7 min.", "Together these used 5.9 vCPU-hours."]}}